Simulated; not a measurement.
{"formula": "HfAu2Zn", "space_group": "P6_3/mmc", "property": "Bader charges", "method": {"name": "r²SCAN, with Bader's analysis of the density", "program": "our DFT code", "known_error": "In our tests on over 100 crystals, our DFT code's and VASP's mean charges of an element differed by 0.01 e in the median, and by about 0.3 e at most, in perchlorates, where our DFT code's match a calculation with all the electrons."}, "notes": ["A Bader charge is not an oxidation state: in a salt it's usually smaller, and in an alloy it also counts how the atoms share the space.", "Our own script averages the atoms' charges, and gives any maximum of the density on a bond between two like atoms of a non-metal or metalloid to those atoms.", "Electrons between the atoms, as in an electride, count as an atom's unless the density has a maximum there.", "The values leave out spin–orbit coupling."], "caution": "The crystal's structure or ground state is in some doubt; see the notes after the results.", "values": {"mean_charges_e": {"Hf": 1.89, "Au": -1.15, "Zn": 0.4}, "mean_basin_volumes_Å3": {"Hf": 14.3, "Au": 22.2, "Zn": 13.5}}, "structure": {"cell": {"a": 4.426, "c": 8.506}, "sites": [["Hf", "2c", "1/3", "2/3", 0.25], ["Au", "4f", "1/3", "2/3", 0.5877], ["Zn", "2a", 0, 0, 0]], "relaxed_in": "r²SCAN", "starting_structure": "a calculated one from the Open Quantum Materials Database"}, "ground_state": {"method": "r²SCAN", "program": "our DFT code", "energy_above_hull_meV_per_atom": 30, "magnetic_order": "none"}, "notes_on_the_results": {"notes": ["The remaining notes are on the crystal's structure and ground state.", "Another structure of this formula, one from the Materials Project in space group Fm-3m, lies 20 meV per atom below the crystal."]}, "run_times": {"this_property": ["Our DFT code, r²SCAN single point with Bader charges (8 atoms, 726 k-points): 34 s on 4 vCPUs (Intel Xeon)."]}}